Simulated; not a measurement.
{"formula": "Ba2ZnZrTe5", "space_group": "Cmc2_1", "property": "band gap", "method": {"name": "HSE06, without phonons or spin–orbit coupling, but for the values that name the coupling", "program": "dft", "known_error": "In our tests on 27 semiconductors to which it gave under 1 eV, HSE06 missed the measured gap by 0.2 eV on average."}, "notes": ["The change that spin–orbit coupling makes to the gap is from HSE06 made self-consistent with it.", "In our tests on 16 gaps under 4 eV, HSE06 with the coupling was 0.2 eV narrower than measured on average, and it can be 1 eV narrower in an ionic crystal.", "Coordinates of k are in the reciprocal axes of the conventional cell.", "The remaining notes are on the crystal's structure and ground state.", "The ground state's two gaps alone don't show whether spin–orbit coupling has inverted the bands."], "structure": {"cell": {"a": 4.41, "b": 19.943, "c": 13.859}, "sites": [["Ba", "4a", 0, 0.1146, 0], ["Ba", "4a", 0, 0.1263, 0.3764], ["Zn", "4a", 0, 0.4386, 0.248], ["Zr", "4a", 0, 0.2053, 0.6737], ["Te", "4a", 0, 0.058, 0.6412], ["Te", "4a", 0, 0.2888, 0.0339], ["Te", "4a", 0, 0.3043, 0.3193], ["Te", "4a", 0, 0.3487, 0.6852], ["Te", "4a", 0, 0.4997, 0.4114]], "relaxed_in": "r²SCAN+rVV10", "starting_structure": "a calculated one from the Alexandria database"}, "values": {"band_gap_eV": 0.68, "gap_type": "indirect", "valence_top_at": "Γ", "conduction_bottom_at": "zone-boundary point k = (0, 1, 0)", "least_direct_gap_eV": 0.73, "least_direct_gap_at": "Γ", "band_gap_with_spin_orbit_eV": 0.42, "least_direct_gap_with_spin_orbit_eV": 0.46}, "ground_state": {"method": "r²SCAN+rVV10", "program": "dft", "energy_above_hull_meV_per_atom": 25, "band_gap_eV": 0.38, "band_gap_with_spin_orbit_eV": 0.14, "magnetic_order": "none"}, "run_times": {"this_property": ["HSE06 single point with band energies, 2 runs (18 atoms, bands at 2 k-points): 35 s (24 k-points) and 35 s (20 k-points) on 32 vCPUs (AMD EPYC).", "HSE06 single point with band energies (18 atoms, 10 k-points, bands at 2 k-points): 31 s on 16 vCPUs (AMD EPYC).", "HSE06+SOC single point (18 atoms, 20 k-points): 3.2 min on 32 vCPUs (AMD EPYC).", "HSE06+SOC single point with band energies (18 atoms, 20 k-points, bands at 5 k-points): 7.2 min on 32 vCPUs (AMD EPYC).", "Together these used 6.3 vCPU-hours."]}}